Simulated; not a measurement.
{"formula": "ZrFeB4", "space_group": "Cmmm", "property": "magnetic moments under pressure", "method": {"name": "r²SCAN, from cells of slightly less and more volume with the shape and atoms relaxed, at 0 K", "program": "dft", "known_error": "In our tests of r²SCAN on three strongly magnetic metals, the net moment's fall with pressure was within 12% of the measured one in two of them, but three times too small in YFe₂, and in 29 crystals whose d ln m/d ln V was 1 or more, another meta-GGA found no magnetic order in half, and typically differed by a factor of two in the rest."}, "notes": ["The remaining notes are on the crystal's structure and ground state.", "r²SCAN can give a metal moments that are too large, or that the real one lacks, and can choose the wrong order."], "structure": {"cell": {"a": 7.098, "b": 9.079, "c": 3.28}, "sites": [["Zr", "4i", 0, 0.1979, 0], ["Fe", "4g", 0.3228, 0, 0], ["B", "4h", 0.1225, 0, 0.5], ["B", "4j", 0, 0.4068, 0.5], ["B", "8q", 0.2236, 0.3421, 0.5]], "relaxed_in": "r²SCAN", "starting_structure": "a calculated one, made by putting other elements into a structure from the Materials Project or the Crystallography Open Database and relaxing it with the learned potential PET-OMat"}, "values": {"log_moment_slope_with_log_volume": 6.76, "hydrostatic_bulk_modulus_GPa": 216}, "ground_state": {"method": "r²SCAN", "program": "dft", "energy_above_hull_meV_per_atom": 0, "magnetic_order": "antiferromagnetic"}, "notes_on_the_results": {"notes": ["With 2% less and more volume (steps of 0.02 in ln V), and the shape and atoms relaxed, in the same magnetic order, the pressure changes by +4.49 and −4.15 GPa, which is a bulk modulus of 216 GPa. Each 1% of volume changes a by 0.25%, b by 0.28% and c by 0.47%.", "The integral of the spin density's size, which is 0.29 μB per atom, changes by −14.69% when squeezed and by +12.33% when stretched, so d ln m/d ln V is 6.76."]}, "run_times": {"this_property": ["r²SCAN relaxation in a fixed cell, 7 runs (24 atoms, 448 k-points, spin-polarised): from 37 s (2 steps) to 84 s (4 steps) on 16 vCPUs (AMD EPYC), summing to 7.5 min."]}}